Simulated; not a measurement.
{"formula": "Ni2Pd6Ag", "space_group": "P-6m2", "property": "plasma frequency and Fermi velocity", "method": {"name": "r²SCAN", "program": "The DFT code and BoltzTraP2 26.3.1", "known_error": "In our tests on 28 metals, its plasma frequencies missed the measured ones by 13% in the median and were mostly too high, most of all in the magnets Fe and FeSn, at 1.7 and 2.6 times the measured."}, "notes": ["BoltzTraP2 interpolated the bands from 3136 irreducible k-points. The sums over the Fermi surface are at 300 K, without spin–orbit coupling. The plasma frequency is Drude's, unscreened. All electrons are taken to have one mean free path λ, which isn't calculated. Correlations that make electrons heavier are left out.", "These are the figures of the magnetic order that is given, and can change much with that order.", "The remaining notes are on the crystal's structure and ground state.", "r²SCAN can give a metal moments that are too large, or that the real one lacks, and can choose the wrong order."], "values": {"plasma_frequency_eV": 5.11, "rms_fermi_velocity_1e5_m_per_s": 4.94, "resistivity_times_mean_free_path_1e-16_ohm_m2": 10.3, "lowest_plasma_frequency_eV": 2.14, "highest_plasma_frequency_eV": 6.07, "resistivity_times_mean_free_path_along_best_axis_1e-16_ohm_m2": 7.27, "resistivity_times_mean_free_path_along_worst_axis_1e-16_ohm_m2": 59.9}, "structure": {"cell": {"a": 2.75, "c": 20.127}, "sites": [["Ni", "2g", 0, 0, 0.3348], ["Pd", "2g", 0, 0, 0.1178], ["Pd", "2h", "1/3", "2/3", 0.2332], ["Pd", "2h", "1/3", "2/3", 0.4342], ["Ag", "1c", "1/3", "2/3", 0]], "relaxed_in": "r²SCAN", "starting_structure": "a calculated one from the Alexandria database"}, "ground_state": {"method": "r²SCAN", "program": "dft", "energy_above_hull_meV_per_atom": 83, "magnetic_order": "antiferromagnetic"}, "notes_on_the_results": {"notes": ["The plasma frequency is 6.07 eV in the ab plane and 2.14 along c, with a root mean square of 5.11. On their own k-mesh, these sums have 0.60 states per eV and atom at the Fermi level.", "The resistivity times λ is 7.27 × 10⁻¹⁶ Ω m² in the ab plane and 59.9 along c, with a harmonic mean of 10.3."]}, "run_times": {"this_property": ["r²SCAN single point with band energies, 40 runs (18 atoms, 648 k-points, spin-polarised): from 67 s (bands at 108 k-points) to 5.3 min (bands at 196 k-points) on 16 vCPUs, summing to 1.8 h.", "BoltzTraP2, band interpolation and Boltzmann transport, 6 runs (18 atoms, 68 bands): from 19 s (122 irreducible k-points) to 4.1 min (3,136 irreducible k-points) on 4 vCPUs (Intel Xeon), summing to 6.3 min.", "Together these used 29 vCPU-hours."]}}